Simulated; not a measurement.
{"formula": "V2O3", "space_group": "C2/c", "property": "quasiparticle band gap", "method": {"name": "G₀W₀ from HSE06, without phonons or spin–orbit coupling, but for the values that name the coupling", "program": "VASP 6.6.1", "known_error": "In our tests on 15 magnetic insulators of 3d metals, G₀W₀ from HSE06 was within 0.45 eV of the measured gap, mostly an optical one, in five of divalent manganese, and 0.8 to 1.8 eV too wide in the others, but in one more, which r²SCAN leaves nearly without a gap, it was 1.1 eV too narrow."}, "notes": ["The d orbitals of V are filled as in the ground state, but neither HSE06 nor G₀W₀ has a U.", "Whether the gap is direct is judged in the zone of the magnetic cell, which is twice as large as the crystal's primitive cell and folds its bands.", "HSE06 can hold up moments and open a false gap in a compound that is really a metal, as many with one d electron or a mixed valence are.", "VASP gives the quasiparticle levels, in the ground state's magnetic order, and our own scripts extrapolate them in k-points and basis and interpolate them between k-points.", "The remaining notes are on the crystal's structure and ground state.", "r²SCAN+U can choose the wrong magnetic order, or give one to a crystal that really has none."], "caution": "The crystal's structure or ground state is in some doubt; see the notes after the results.", "values": {"band_gap_eV": 2.24, "gap_type": "indirect, but nearly direct", "least_direct_gap_eV": 2.34, "numerical_error_eV": 0.14, "band_gap_with_spin_orbit_eV": 2.24, "band_gap_in_HSE06_eV": 2.15, "quasiparticle_weight_at_valence_top": 0.74, "quasiparticle_weight_at_conduction_bottom": 0.75}, "measured": ["The measured band gap is 0.6 eV, at an unstated temperature, taken here to be of the form with space group C2/c (quoted by Kuklin et al., Molecules, 2022).", "A measured gap includes the effects of vibrations and of spin–orbit coupling, which usually narrow it, and an optical one is lower again by the exciton's binding. Where the gap is indirect, a value that isn't said to be direct or indirect may be the lowest direct gap.", "Measured: optical gap 0.66 eV (monoclinic, low-temperature insulating phase)."], "structure": {"cell": {"a": 8.631, "b": 5.074, "c": 5.545, "beta": 123.34}, "sites": [["V", "8f", 0.0955, 0.2469, 0.0482], ["O", "4e", 0, 0.0696, 0.25], ["O", "8f", 0.1527, 0.4, 0.7579]], "relaxed_in": "r²SCAN+U (U = 1 eV on V)", "starting_structure": "a measured one from the Crystallography Open Database"}, "ground_state": {"method": "r²SCAN+U", "program": "our DFT code", "energy_above_hull_meV_per_atom": 0, "band_gap_eV": 0.77, "magnetic_order": "antiferromagnetic"}, "notes_on_the_results": {"notes": ["By their charge within the atoms' spheres, at the nearest k-points that were calculated, the states at the top are 68% V d and 20% O p, and those at the bottom 68% V d. In these runs HSE06's own gap is 2.15 eV. The electrons' permittivity ε∞, in the RPA on HSE06's orbitals, is 4.9 on the finest mesh. The quasiparticles' weights Z are 0.74 at the top and 0.75 at the bottom.", "Convergence: meshes of 8 and 12 k-points, with the screening and the empty bands cut off at 100 eV, put the two edge states 2.26 eV apart. Extrapolating the mesh changes that by −0.01 eV, and extrapolating the basis by −0.02 eV. These steps are numerical, and only their sum is G₀W₀'s gap. The basis's effect was found by G₀W₀ from r²SCAN+U on a coarse mesh, with cutoffs of up to 390 eV, and carried to these states by a fit on their orbitals. The gap's numerical error is about ±0.14 eV, mostly from the basis.", "With spin–orbit coupling and the spins along c, the gap is 2.24 eV. The shifts are those of like states in PBEsol+U, at the edges' k-points and others near them in energy. They are found in a fixed potential, so any reordering of the d orbitals is left out. Self-consistent r²SCAN+U was tried first, but didn't finish, or didn't reach this state or find its like levels.", "The remaining notes are on the crystal's structure and ground state.", "Against the structure on which the magnetic orders were first compared, the lowest one's relaxation strains the crystal by up to 2.5% and shifts atoms by up to 0.07 Å."]}, "run_times": {"this_property": ["Our DFT code, r²SCAN+U single point with band energies (20 atoms, 200 k-points, bands at 4 k-points, spin-polarised): 10 s on 16 vCPUs (AMD EPYC)."]}}